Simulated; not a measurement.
{"formula": "NaCuAs2Se4", "space_group": "Fmm2", "property": "band gap", "method": {"name": "HSE06, without phonons or spin–orbit coupling", "program": "dft", "known_error": "In our tests HSE06 closed several narrow gaps, of up to 0.3 eV, and an optical one of 0.75 eV. A zero can also be false where the real crystal has a lower symmetry."}, "notes": ["The calculation keeps the crystal's symmetry, so it could miss a gap that needs orbitals or charges to order, or atoms to pair.", "The remaining notes are on the crystal's structure and ground state.", "r²SCAN puts Cu's and Ag's filled d levels too high, so such a compound's gap is typically 0.6 to 1.1 eV too narrow, and can close."], "values": {"band_gap_eV": 0.0}, "structure": {"cell": {"a": 7.804, "b": 10.364, "c": 8.93}, "sites": [["Na", "4a", 0, 0, 0], ["Cu", "4a", 0, 0, 0.4317], ["As", "8b", 0.25, 0.25, 0.2107], ["Se", "8c", 0, 0.2197, 0.5304], ["Se", "8d", 0.2403, 0, 0.2654]], "relaxed_in": "r²SCAN", "starting_structure": "a calculated one from the Alexandria database"}, "ground_state": {"method": "r²SCAN", "program": "dft", "energy_above_hull_meV_per_atom": 123, "band_gap_eV": 0.0, "magnetic_order": "none"}, "notes_on_the_results": {"notes": ["The valence and conduction bands overlap, by at least 0.40 eV."]}, "run_times": {"this_property": ["HSE06 single point with band energies (8 atoms, 105 k-points, bands at 7 k-points): 2.7 min on 16 vCPUs (Intel Xeon).", "HSE06 single point (8 atoms, 105 k-points): 80 s on 16 vCPUs (AMD EPYC).", "Together these used 64 vCPU-minutes."]}}